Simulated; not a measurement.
{"formula": "Ti5Ge2As2", "space_group": "Cmce", "property": "optical response and colour of a metal", "method": {"name": "r²SCAN", "program": "dft", "known_error": "In our tests on 21 metals, its reflectance near 633 nm missed the measured one by 4 percentage points in the median, but by 19 to 28 in copper, TiN and AuAl₂, and in an earlier test by 38 in VN."}, "notes": ["The spectrum is that of independent particles, without local fields or spin–orbit coupling. The free electrons' damping isn't calculated, but taken as 0.1 eV. The transitions between bands are smeared by 0.1 eV, and their lifetimes, which would smooth peaks and dips, are left out.", "A reflectance is a flat surface's at normal incidence, and the colour is that of its mirror reflection in daylight. They and ε are means over polarisations. The film is free-standing and has that mean ε, and the sunlight is AM1.5G. The sphere is far smaller than the wavelength, and a value for a range is a mean over photon energy.", "The lowest plasmon is taken as the first energy at which ε₁ rises through zero with an ε₂ under 2, or under 5 if that zero is sharp. The strongest peak of energy loss can lie far higher. Over 8 eV ε₁ often grazes zero, so the plasmon can be many eV wide, and another zero could have counted. Its energy hasn't been tested against measurement."], "structure": {"cell": {"a": 12.797, "b": 6.786, "c": 6.714}, "sites": [["Ti", "4a", 0, 0, 0], ["Ti", "16g", 0.1371, 0.162, 0.3358], ["Ge", "8f", 0, 0.1346, 0.633], ["As", "8d", 0.2019, 0, 0]], "relaxed_in": "r²SCAN", "starting_structure": "a guess, made by putting other elements into another crystal's structure, and relaxing or resizing it with learned potentials"}, "values": {"unscreened_plasma_energy_of_free_electrons_eV": 1.95, "least_unscreened_plasma_energy_over_polarisations_eV": 1.75, "polarisation_of_plasmon_and_onset": "along a", "lowest_plasmon_eV": 19.13, "interband_onset_eV": null, "reflectance_percent": {"450 nm": 43, "550 nm": 42, "633 nm": 47, "650 nm": 48}, "permittivity_at_633_nm": {"ε1": 1.5, "ε2": 15}, "interband_ε2": {"0.5 eV": 75, "0.75 eV": 48, "1 eV": 35, "1.25 eV": 26, "1.5 eV": 21, "2 eV": 14, "3 eV": 14, "5 eV": 11}, "colour_CIELAB": {"L*": 71, "a*": 4, "b*": -1, "C*": 4}, "sunlight_absorbed_by_an_opaque_piece_percent": 48, "daylight_through_a_10_nm_film_percent": 33, "width_of_hyperbolic_range_eV": 0.0, "absorption_of_a_small_sphere_in_water_um2_per_um3": {"400 to 700 nm": 14, "700 to 1350 nm": 6.1}, "mean_interband_ε2_from_800_to_2500_nm": 38}, "ground_state": {"method": "r²SCAN", "program": "dft", "energy_above_hull_meV_per_atom": 0, "magnetic_order": "none"}, "notes_on_the_results": {"notes": ["The free electrons' plasma energy is 1.95 eV (2.1 along a, 2.0 along b and 1.7 along c). The plasmon is given for light polarised along a, where the crystal conducts best. That polarisation's ε₁ first rises through zero at 1.67 eV, but with an ε₂ of 18 that is too damped to count as a plasmon. The lowest zero that is sharp, or has little loss, is the plasmon at 19.13 eV.", "For light polarised along a, the ε₂ of the transitions between bands is already over 1 at 0.3 eV, the lowest energy that is looked at, so no onset is given. A clear window, in which it stays under 1 just above the plasmon, is looked for only where the plasmon lies under 5 eV.", "At 633 nm, depending on the polarisation, it reflects 46% along a, 46% along b and 50% along c, a contrast of 4 points.", "The absorption of a small sphere of it in water has no strong, clear peak between 0.5 and 5 eV, but rises to 41 μm² per μm³ by 5 eV. The sphere's plasmon needs ε₁ near −3.5 and a small ε₂.", "From 0.3 eV, the lowest energy that is looked at, to 1.66 eV, ε₁ is negative for one polarisation and positive for another, and that is the widest of several such stretches. But to count as hyperbolic it has to be larger in size than ε₂ in both, and no such range is 0.05 eV wide. Within that stretch it comes nearest at 0.52 eV, where ε is −14 + 75i along a, −2.8 + 72i along b and 22 + 78i along c."]}, "run_times": {"this_property": ["r²SCAN single point with independent-particle optics (18 atoms, 200 k-points, 100-point k-mesh for the optics, 256 bands, k·p interpolation between the k-points): 59 s on 16 vCPUs (AMD EPYC)."]}}